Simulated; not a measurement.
{"formula": "Na3Li3In2F12", "space_group": "Ia-3d", "property": "lattice thermal conductivity", "of": {"temperature_K": 300}, "method": {"name": "the phonons' Boltzmann equation with three-phonon, four-phonon and isotope scattering, and wave-like tunnelling between branches, on forces from r²SCAN", "program": "The DFT code, phono3py 4.13 and FourPhonon 1.3, with our own scripts for the force constants", "known_error": "In our test of r²SCAN near 300 K on 7 crystals with such strongly damped phonons, it was typically a factor of 1.4 from the measured value, and mostly too low."}, "notes": ["The conductivity is a mean over directions, for the perfect lattice as it is at 0 K, whether or not that survives to this temperature.", "The force constants were fitted to the forces in 18 randomly displaced supercells, with Born charges found by perturbation theory with r²SCAN.", "The strongest bonds set the cubic forces' share, which says little of a loosely held atom.", "The carriers' medians are weighted by the heat that each mode carries, and that of the free path needn't be the product of the other two. These medians follow whichever modes still carry the heat, so more scattering can raise them.", "Branches are counted from the lowest at each wavevector.", "The phonons' mesh has 125 wavevectors, and a listed mode's share of the heat is that of all its equivalent wavevectors together. The modes nearest Γ also stand for the longer waves that the mesh misses, so their shares, and those of the lowest frequencies, depend on the mesh.", "Tunnelling between branches is in the conductivity, and is left out of the shares of the heat and of the medians.", "Wavevectors q are in the reciprocal axes of the conventional cell.", "The remaining notes are on the crystal's structure and ground state.", "The gap of a halide in r²SCAN is typically 25 to 35% too narrow, by our tests."], "caution": "Some of these results are doubtful; see the notes after them.", "structure": {"cell": {"a": 12.599}, "sites": [["Na", "24c", 0.125, 0, 0.25], ["Li", "24d", 0.375, 0, 0.25], ["In", "16a", 0, 0, 0], ["F", "96h", 0.0305, 0.055, 0.6524]], "relaxed_in": "r²SCAN", "starting_structure": "a measured one from the Crystallography Open Database"}, "values": {"conductivity_W_per_m_K": 1.3, "isotopically_pure_conductivity_W_per_m_K": 1.3, "conductivity_in_100_nm_grains_W_per_m_K": 1.2, "frequency_below_which_heat_is_carried_in_100_nm_grains_cm-1": {"50%": 44, "90%": 410}, "percent_of_heat_by_the_lowest_three_branches_in_100_nm_grains": 54, "lattice_thermal_diffusivity_mm2_per_s": 0.45, "isochoric_heat_capacity_MJ_per_m3_K": 2.8, "heat_carriers": {"median_free_path_nm": 6.6, "median_speed_km_per_s": 2.1, "median_lifetime_ps": 3.5, "percent_of_heat_capacity_that_carries_half_the_heat": 0.54}, "frequency_below_which_heat_is_carried_cm-1": {"50%": 36, "90%": 403}, "percent_of_heat_by_frequency_cm-1": {"0 to 50": 60, "50 to 100": 17, "100 to 150": 3, "150 to 200": 3, "200 to 250": 3, "250 to 300": 1, "300 to 350": 0, "350 to 400": 3, "400 to 450": 6, "over 450": 5}, "percent_of_heat_by_branch": {"1": 23, "2": 20, "3": 15, "4": 1, "5": 3, "6": 1, "7 to 240": 36}, "modes_that_carry_the_most_heat": [{"branch": 3, "at": "q = (1/5, 1/5, 0)", "equivalent_wavevectors": 12, "frequency_cm-1": 32, "speed_km_per_s": 4.2, "lifetime_ps": 5.2, "percent_of_heat": 12.8}, {"branch": 1, "at": "q = (1/5, 1/5, 0)", "equivalent_wavevectors": 12, "frequency_cm-1": 17, "speed_km_per_s": 2.2, "lifetime_ps": 15, "percent_of_heat": 10.3}, {"branch": 2, "at": "q = (1/5, 1/5, 0)", "equivalent_wavevectors": 12, "frequency_cm-1": 19, "speed_km_per_s": 2.4, "lifetime_ps": 12, "percent_of_heat": 9.9}, {"branch": 1, "at": "q = (2/5, 1/5, 1/5)", "equivalent_wavevectors": 24, "frequency_cm-1": 30, "speed_km_per_s": 2.2, "lifetime_ps": 5.2, "percent_of_heat": 5.5}, {"branch": 2, "at": "q = (2/5, 1/5, 1/5)", "equivalent_wavevectors": 24, "frequency_cm-1": 30, "speed_km_per_s": 2.2, "lifetime_ps": 3.7, "percent_of_heat": 3.7}, {"branch": 1, "at": "q = (3/5, 1/5, 0)", "equivalent_wavevectors": 24, "frequency_cm-1": 36, "speed_km_per_s": 1.9, "lifetime_ps": 3.5, "percent_of_heat": 2.3}, {"branch": 1, "at": "q = (2/5, 0, 0)", "equivalent_wavevectors": 6, "frequency_cm-1": 24, "speed_km_per_s": 2.1, "lifetime_ps": 8.3, "percent_of_heat": 2.2}, {"branch": 2, "at": "q = (2/5, 0, 0)", "equivalent_wavevectors": 6, "frequency_cm-1": 24, "speed_km_per_s": 2.1, "lifetime_ps": 8.3, "percent_of_heat": 2.2}], "heat_capacity_weighted_anharmonic_linewidth_percent_of_frequency": 7.5, "that_linewidth_without_four_phonon_scattering_percent": 4.8, "cubic_forces_at_classical_thermal_displacements_percent_of_harmonic": 25, "four_phonon_percent_of_heat_carrying_phonons_scattering": 14, "tunnelling_percent_of_conductivity": 60}, "ground_state": {"method": "r²SCAN", "program": "dft", "energy_above_hull_meV_per_atom": 0, "magnetic_order": "none"}, "notes_on_the_results": {"notes": ["The conductivity would be 7% higher without four-phonon scattering, and unchanged in the relaxation-time approximation.", "Our own correction for the longest sound waves, which phono3py's mesh samples poorly, gives 7% of the conductivity.", "The grains' walls are taken to scatter every phonon. The conductivity in grains includes 0.75 W/(m K) of tunnelling, which was calculated again with the walls' scattering added to the modes' widths.", "Tunnelling isn't calculated again for the mean values without four-phonon scattering and with one isotope of each element, but is held at 0.75 W/(m K).", "By the fitted force constants, the lowest optical mode at Γ is 53 cm⁻¹, with 54% of its kinetic energy on In and 35% on F; and the lowest mode of the waves that double the cell, at N, is 39 cm⁻¹, moving the atoms mostly across the wavevector, with 47% of its kinetic energy on In and 40% on F. Under 40 cm⁻¹ the fit can be off by tens of cm⁻¹, and can hide a weak instability. A mode can be low because its atoms are heavy, so these shares needn't show which atom is held most loosely.", "At 300 K its phonons are strongly damped. Heat then also shifts their frequencies, which is left out, and can change the value by a third or more.", "A separate calculation of its harmonic spectrum, by frozen waves, found no imaginary mode at its own wavevectors."]}, "run_times": {"this_property": ["Drawing of randomly displaced supercells: 5 s on 4 vCPUs (AMD EPYC).", "r²SCAN single point, 22 runs: from 17 s (320 atoms, 1 k-point) to 1.9 min (400 atoms, 2 k-points) on 16 vCPUs, summing to 16 min.", "r²SCAN DFPT permittivity and Born charges with their ground state (80 atoms, 3×3×3 k-mesh, further k-points of its own for the field's response): 23 s on 16 vCPUs (AMD EPYC).", "phono3py and FourPhonon, phonon Boltzmann transport with three-phonon scattering and randomly sampled four-phonon processes, after a fit of force constants to given forces (80 atoms, 125 three-phonon q-points): 16 min on 32 vCPUs (AMD EPYC).", "Together these used 13 vCPU-hours."]}}